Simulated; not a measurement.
{"material": "amorphous SiO₂/largely crystalline HfO₂ with an oxide layer of 50% Eu and 50% Rb", "family": "dipole layers between amorphous silica and largely crystalline hafnia", "design": {"dopant": "Eu", "codopant": "Rb", "share": 50}, "added_cations_1e14_per_cm2": {"Eu": 3.63, "Rb": 3.63}, "method": "Learned potentials made this structure. NEP89 quenched the two films, and PET-MAD relaxed them, and then, with every mass set to 25 u, melted the middle of the stack at 5000 K, held it at 3200 K for 4.5 ps, cooled it to 1400 K in 9 ps and then to 100 K, and relaxed it. r²SCAN in VASP at 420 eV (PAW, Γ point, dipole correction) then relaxed it for up to 12 steps, towards 0.12 eV/Å. Atoms tagged 0 stayed where the potentials put them, and those tagged 2 moved as one body. A threshold shift is the vacuum step of a blank, which is the same stack with a layer of HfO₂, less this stack's. The learned potential is poor for open 4f shells, so it melted Y in place of Eu, and only the DFT relaxation tells the two apart. There Eu is trivalent, with its 4f electrons held in the core, so their levels are left out of the gap. Our DFT code has no PAW file of Eu, Gd or Yb with 4f in the core, so VASP calculated these cells. The undoped ones are our DFT code's.", "check_against_measurements": "This method missed its check: for six elements, differences between mean shifts were 0.32 V off, where 0.25 was allowed and predicting no change gives 0.44. That supports a large change's direction, and not its size. The other quantities are unchecked. No measured shift was compared for Eu. No measured shift was compared for Rb.", "limits": "There is no silicon channel, gate metal or fixed charge, and the layer was put at the interface by hand. The potentials have no explicit long-range electrostatics. PET-MAD's energies favour large dipoles more than r²SCAN's do, so it probably exaggerates differences between layers. The slab's free faces can set its gap. The melt's height is fixed by an assumed volume for each oxide, which the added thickness mostly repeats.", "note": "This is one small glass. Its step scatters from glass to glass by 0.6 to 1.2 V, depending on the layer, so only the mean of many is a prediction. A state's shares are of its weight inside VASP's PAW spheres, and another division would give other shares.", "zero_of_the_shifts": "The blank only adds HfO₂ to HfO₂, which should shift nothing, yet its vacuum step lies 0.26 ± 0.05 V from that of the stack with no layer, for an unknown cause. So the zero of these shifts is unsure by about that much, and those from the blank were mostly more negative than the measured ones.", "threshold_shift_of_all_cells_V": {"mean": -1.35, "standard_error": 0.097, "cells": 124, "mean_from_the_stack_with_no_layer": -1.085}, "r2SCAN": {"vacuum_step_hafnia_less_silica_eV": -1.122, "slab_gap_eV": 3.196, "highest_filled_state_shares": {"O": 0.94, "Si": 0.0, "Hf": 0.01, "Rb": 0.01, "Eu": 0.04}, "lowest_empty_state_shares": {"O": 0.14, "Si": 0.0, "Hf": 0.86, "Rb": 0.0, "Eu": 0.0}, "threshold_shift_V": -0.167, "largest_force_left_eV_per_angstrom": 0.094, "dopants": {"Eu": {"effective_coordination_number": 5.94, "oxygen_bond_angstrom": 2.343, "share_of_its_oxygens_on_Si": 0.67, "share_of_its_oxygens_on_Hf": 0.44}, "Rb": {"effective_coordination_number": 5.85, "oxygen_bond_angstrom": 2.974, "share_of_its_oxygens_on_Si": 0.71, "share_of_its_oxygens_on_Hf": 0.43}}, "Si_O_Si_bridges": 41, "oxygens_on_one_Si": 14, "O_O_bonds": 0}, "structure_from_the_learned_potentials": {"cell_angstrom": [10.5, 10.5, 29.0], "elements": "O O O Si O Si Si Si Si O O O Si O O Si O O Si O Si O O Si O Si O Si O Si O O O O O Si O O Si O Si O O O O O O Si O O O O O O O Si O Si Si Si Si O Si O O O O O Si O O O O Hf O Hf Hf O O O O O O O O O Hf Hf O O O Hf O Hf O O O O Hf O Hf O O O Hf O Hf Hf O O O O Hf Hf Hf O Hf Hf O Hf O O O Hf Hf Hf O O O Hf O Hf O O O O O O O O Hf O O O O O O Rb O Rb O O Eu Eu Rb Eu O Eu O Rb", "tags": "1010011110010111110000110000100011111101010100100001000111101011010101002212212212222111212111222221221121112122122111121111221212211121211112221111111111111111", "positions_angstrom": [[3.31, 5.532, 9.484], [8.64, 5.703, 7.451], [2.388, 9.819, 9.055], [5.654, 4.928, 6.641], [6.681, 10.021, 8.75], [6.057, 1.04, 9.087], [2.407, 3.96, 11.782], [3.728, 6.299, 10.831], [1.818, 4.918, 9.162], [6.353, 4.644, 8.087], [8.553, 8.902, 7.332], [1.98, 3.437, 13.223], [1.719, 0.686, 8.432], [9.445, 1.823, 10.803], [10.102, 2.266, 13.859], [0.551, 8.888, 14.883], [4.805, 0.974, 10.108], [9.28, 9.978, 9.595], [2.967, 1.622, 5.862], [2.766, 3.223, 5.551], [8.082, 9.222, 8.83], [2.188, 3.916, 7.92], [7.427, 7.975, 9.768], [10.271, 0.502, 10.481], [8.873, 7.211, 5.303], [7.969, 4.474, 8.297], [9.904, 9.843, 5.291], [2.728, 4.519, 6.505], [8.012, 3.203, 12.247], [0.227, 0.651, 5.832], [0.451, 7.987, 6.673], [4.494, 1.259, 5.369], [6.746, 8.174, 13.866], [9.514, 9.202, 15.139], [8.374, 4.253, 9.85], [3.194, 8.453, 9.104], [1.03, 1.275, 9.731], [5.74, 9.094, 11.636], [8.563, 2.838, 5.909], [3.322, 2.935, 10.944], [8.208, 5.837, 5.88], [7.098, 2.014, 9.846], [2.876, 1.287, 7.457], [0.885, 7.858, 13.689], [8.455, 3.114, 7.523], [5.592, 3.574, 5.775], [3.248, 5.404, 12.081], [9.53, 8.482, 6.119], [0.432, 0.506, 7.448], [6.58, 5.996, 5.832], [1.726, 0.815, 5.17], [4.799, 8.481, 9.154], [4.114, 5.325, 6.766], [0.811, 6.047, 8.459], [7.326, 1.817, 5.494], [5.874, 8.13, 10.339], [3.957, 8.382, 13.6], [4.192, 1.654, 11.528], [5.461, 8.96, 13.293], [1.43, 6.865, 7.207], [8.207, 2.823, 10.703], [1.761, 5.754, 6.056], [8.496, 2.413, 13.693], [1.282, 4.401, 10.605], [8.563, 4.352, 5.224], [2.869, 7.747, 10.618], [5.712, 1.647, 7.608], [5.316, 6.658, 10.891], [5.797, 2.002, 6.037], [1.329, 8.482, 16.27], [2.737, 7.598, 7.837], [9.898, 2.016, 5.528], [8.147, 3.061, 22.016], [9.621, 10.06, 23.401], [3.154, 0.596, 12.183], [9.623, 3.06, 23.401], [1.784, 8.31, 22.298], [5.342, 2.71, 18.9], [0.417, 4.808, 23.769], [2.897, 6.56, 22.013], [5.481, 8.768, 16.606], [5.618, 6.562, 21.819], [8.476, 1.311, 23.829], [3.224, 4.81, 23.827], [8.145, 6.563, 22.017], [2.68, 1.3, 20.156], [3.55, 3.256, 19.737], [1.102, 8.481, 18.264], [0.416, 8.31, 23.772], [5.379, 10.43, 19.033], [5.616, 10.06, 21.82], [3.622, 9.962, 19.836], [3.444, 1.517, 15.186], [8.462, 6.47, 19.744], [0.37, 3.059, 21.813], [5.665, 1.31, 23.776], [2.899, 3.06, 22.013], [8.476, 8.312, 23.83], [4.37, 3.059, 23.403], [9.812, 7.947, 19.125], [7.034, 1.311, 22.305], [3.223, 1.311, 23.826], [2.631, 2.998, 18.11], [1.55, 10.188, 14.406], [7.035, 4.811, 22.303], [2.683, 10.064, 18.036], [3.196, 6.502, 19.729], [8.962, 9.872, 19.737], [0.368, 10.059, 21.814], [7.089, 6.545, 18.218], [0.368, 6.56, 21.814], [8.477, 4.813, 23.829], [6.186, 8.496, 18.377], [7.032, 8.311, 22.306], [1.786, 4.808, 22.298], [5.514, 4.266, 16.311], [1.539, 1.762, 14.375], [1.383, 1.452, 18.091], [7.333, 4.777, 20.246], [4.368, 10.06, 23.404], [7.49, 8.375, 20.219], [5.209, 2.293, 12.586], [2.26, 4.777, 20.29], [6.155, 4.521, 18.067], [1.785, 1.31, 22.297], [9.621, 6.56, 23.401], [7.975, 1.237, 20.098], [5.665, 4.809, 23.773], [5.41, 10.326, 14.196], [4.368, 6.559, 23.403], [5.62, 3.059, 21.819], [6.702, 1.336, 18.324], [6.399, 1.038, 16.446], [10.438, 2.402, 18.975], [3.223, 8.31, 23.825], [2.126, 8.427, 20.177], [0.416, 1.311, 23.769], [7.791, 3.162, 18.167], [0.16, 10.3, 18.774], [7.805, 9.9, 18.094], [8.973, 3.292, 19.835], [2.896, 10.06, 22.014], [8.145, 10.061, 22.017], [5.664, 8.31, 23.778], [4.567, 8.059, 19.491], [0.898, 1.822, 16.242], [7.738, 0.986, 13.867], [9.794, 4.161, 16.381], [4.521, 5.125, 19.125], [9.014, 8.012, 12.284], [2.131, 6.748, 18.153], [0.292, 10.078, 11.651], [7.435, 9.847, 15.3], [5.689, 2.203, 14.71], [6.398, 5.346, 13.338], [2.157, 9.208, 12.379], [9.727, 5.057, 19.308], [3.716, 9.914, 15.623], [7.724, 3.379, 14.735], [3.04, 5.806, 15.526]]}, "structure_after_r2SCAN": {"cell_angstrom": [10.5, 10.5, 29.0], "elements": "O O O Si O Si Si Si Si O O O Si O O Si O O Si O Si O O Si O Si O Si O Si O O O O O Si O O Si O Si O O O O O O Si O O O O O O O Si O Si Si Si Si O Si O O O O O Si O O O O Hf O Hf Hf O O O O O O O O O Hf Hf O O O Hf O Hf O O O O Hf O Hf O O O Hf O Hf Hf O O O O Hf Hf Hf O Hf Hf O Hf O O O Hf Hf Hf O O O Hf O Hf O O O O O O O O Hf O O O O O O Rb O Rb O O Eu Eu Rb Eu O Eu O Rb", "tags": "1010011110010111110000110000100011111101010100100001000111101011010101002212212212222111212111222221221121112122122111121111221212211121211112221111111111111111", "positions_angstrom": [[3.34, 5.505, 9.435], [8.64, 5.703, 7.451], [2.436, 9.831, 9.078], [5.654, 4.928, 6.641], [6.681, 10.021, 8.75], [6.033, 1.041, 9.088], [2.446, 4.037, 11.744], [3.82, 6.286, 10.746], [1.829, 4.926, 9.154], [6.353, 4.644, 8.087], [8.553, 8.902, 7.332], [2.093, 3.523, 13.201], [1.719, 0.686, 8.432], [9.412, 1.837, 10.72], [10.281, 2.272, 13.613], [0.692, 8.787, 14.634], [4.738, 0.968, 10.07], [9.281, 9.978, 9.58], [2.967, 1.622, 5.862], [2.766, 3.223, 5.551], [8.082, 9.222, 8.83], [2.188, 3.916, 7.92], [7.476, 7.934, 9.693], [10.244, 0.512, 10.469], [8.873, 7.211, 5.303], [7.969, 4.474, 8.297], [9.904, 9.843, 5.291], [2.728, 4.519, 6.505], [8.067, 3.261, 12.23], [0.227, 0.651, 5.832], [0.451, 7.987, 6.673], [4.494, 1.259, 5.369], [6.889, 8.162, 13.539], [9.641, 9.042, 14.846], [8.362, 4.257, 9.842], [3.266, 8.467, 9.033], [1.033, 1.271, 9.731], [5.692, 9.13, 11.416], [8.563, 2.838, 5.909], [3.309, 3.025, 10.828], [8.208, 5.837, 5.88], [7.039, 2.032, 9.866], [2.876, 1.287, 7.457], [1.078, 7.795, 13.417], [8.455, 3.114, 7.523], [5.592, 3.574, 5.775], [3.33, 5.451, 12.027], [9.53, 8.482, 6.119], [0.432, 0.506, 7.448], [6.58, 5.996, 5.832], [1.726, 0.815, 5.17], [4.867, 8.418, 8.98], [4.114, 5.325, 6.766], [0.811, 6.047, 8.459], [7.326, 1.817, 5.494], [5.917, 8.099, 10.195], [4.078, 8.347, 13.432], [4.172, 1.764, 11.446], [5.56, 8.94, 13.07], [1.43, 6.865, 7.207], [8.176, 2.838, 10.693], [1.761, 5.754, 6.056], [8.682, 2.486, 13.637], [1.278, 4.488, 10.62], [8.563, 4.352, 5.224], [2.986, 7.734, 10.522], [5.712, 1.647, 7.608], [5.405, 6.628, 10.771], [5.797, 2.002, 6.037], [1.398, 8.301, 16.022], [2.737, 7.598, 7.837], [9.898, 2.016, 5.528], [8.25, 2.913, 21.688], [9.724, 9.912, 23.072], [3.061, 0.845, 12.224], [9.726, 2.912, 23.072], [1.886, 8.162, 21.969], [5.381, 2.585, 18.598], [0.52, 4.66, 23.44], [3.0, 6.412, 21.684], [5.639, 8.592, 16.318], [5.72, 6.414, 21.49], [8.578, 1.163, 23.501], [3.327, 4.662, 23.498], [8.248, 6.415, 21.688], [2.736, 1.146, 19.851], [3.592, 3.117, 19.414], [1.173, 8.322, 17.992], [0.519, 8.163, 23.443], [5.438, 10.265, 18.754], [5.719, 9.912, 21.491], [3.69, 9.802, 19.543], [3.546, 1.529, 14.983], [8.545, 6.327, 19.448], [0.473, 2.911, 21.484], [5.768, 1.162, 23.447], [3.002, 2.912, 21.684], [8.579, 8.164, 23.501], [4.473, 2.911, 23.074], [9.87, 7.802, 18.821], [7.137, 1.163, 21.976], [3.326, 1.163, 23.498], [2.646, 2.852, 17.818], [1.68, 10.104, 14.25], [7.138, 4.663, 21.974], [2.741, 9.915, 17.765], [3.274, 6.349, 19.417], [9.026, 9.729, 19.409], [0.47, 9.911, 21.485], [7.157, 6.4, 17.949], [0.471, 6.413, 21.486], [8.58, 4.665, 23.5], [6.266, 8.348, 18.102], [7.135, 8.164, 21.978], [1.889, 4.66, 21.969], [5.594, 4.222, 16.038], [1.708, 1.688, 14.119], [1.432, 1.279, 17.807], [7.405, 4.638, 19.935], [4.47, 9.912, 23.075], [7.572, 8.231, 19.904], [5.267, 2.411, 12.4], [2.334, 4.638, 19.981], [6.236, 4.402, 17.8], [1.888, 1.162, 21.968], [9.724, 6.413, 23.072], [8.007, 1.082, 19.812], [5.768, 4.661, 23.445], [5.537, 10.328, 13.913], [4.471, 6.411, 23.075], [5.723, 2.911, 21.49], [6.717, 1.202, 18.072], [6.272, 0.88, 16.238], [10.464, 2.218, 18.672], [3.326, 8.162, 23.496], [2.202, 8.273, 19.874], [0.519, 1.163, 23.44], [7.824, 2.999, 17.879], [0.215, 10.132, 18.458], [7.866, 9.781, 17.781], [9.022, 3.132, 19.515], [2.998, 9.912, 21.685], [8.248, 9.913, 21.688], [5.767, 8.162, 23.45], [4.625, 7.912, 19.17], [0.976, 1.608, 15.975], [7.872, 1.085, 13.807], [10.195, 4.156, 16.25], [4.588, 4.977, 18.832], [9.233, 7.674, 12.039], [2.193, 6.595, 17.863], [0.276, 10.092, 11.635], [7.575, 9.78, 15.076], [5.811, 2.272, 14.551], [6.512, 5.421, 13.432], [2.267, 9.26, 12.157], [9.783, 4.896, 19.022], [3.886, 9.907, 15.46], [8.018, 3.47, 14.728], [3.053, 5.879, 15.094]]}, "run_times": ["melt and quench of 2 cells with the learned potential PET-MAD, 64 runs (160 atoms): 1,997 to 6,272 s each on 4 vCPUs (AMD EPYC, Intel Xeon).", "r²SCAN relaxation in VASP, 124 runs (160 atoms): 859 to 5,820 s each on 16 vCPUs (AMD EPYC, Intel Xeon).", "HSE06 single point in VASP, 4 runs (160 atoms): 1,174 to 1,704 s each on 16 vCPUs (AMD EPYC).", "r²SCAN relaxation in VASP, with no result as it passed its time limit: 24,004 s on 16 vCPUs (AMD EPYC)."]}